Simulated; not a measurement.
{"material": "amorphous Si₈₁H₁₉ at 2.066 g/cm³", "family": "covalent amorphous films", "design": {"base": "Si", "second": "H", "second_percent": 19, "third": null, "third_percent": 0, "fourth": null, "fourth_percent": 0, "packing": 92}, "nominal_atomic_percent": {"H": 19.0, "Si": 81.0}, "method": "One cell of this glass, which learned potentials quenched from the melt and DFT then relaxed. One cell's values scatter about the glass's. Springs hindered gas molecules from forming while it was hot, and where there is Si they also hinder any O from bonding to C or H. The density is an input. So fast a quench leaves far more dangling bonds than a real film has, and the composition may really crystallise or unmix. VASP then calculated the cells in r²SCAN+rVV10 at one k-point, without spin. A cell counts as relaxed if no force is over 0.15 eV/Å. A learned potential proposes how the ions follow a strain or a field, and directions in which it slides are pinned. That can leave one cell's modulus a fifth too high. The moduli are Voigt's averages, an upper bound. Neighbours are counted within 0.4 Å of the sum of their covalent radii but not across four-membered rings, and their means are over the atoms other than hydrogen. The mean bond length averages each kind of bond's median, and leaves out bonds to hydrogen. The formation energy is from the elements' crystals and molecules, whose runs had their own cutoff and k-meshes, with no correction. The electrons' responses are plain r²SCAN's. The spectrum is of independent electrons on a finer mesh, with the empty bands raised by HSE06's shift. The index is at 633 nm, from ε∞ in a finite field, with that spectrum's dispersion. A defect's absorption can pull a cell's index below √ε∞.", "check_against_measurements": {"summary": "Against measurements on deposited films, at their measured densities, this method's mean error, and its root-mean-square error in a change, were: Young's modulus 15% high and 31% (9 cases, and 4 with no value); index 31% high and 76% (10 cases, and 7 with no value); dielectric constant κ 4% low and 23% (13 cases, and 1 with no value). Over amorphous materials of all sorts, they were 1% high and 2% for 50 bond lengths, and 1% high and 13% for 53 coordination numbers. The index did no better than predicting no change. No formation energy or thermal conductivity was compared.", "properties": {"Young's modulus": {"bar": "missed, with an error in a change of 31%, against a bar of 22% and 143% for predicting no change", "least_change_taken_as_resolved": "37%"}, "dielectric constant κ": {"bar": "missed, with an error in a change of 23%, against a bar of 15% and 40% for predicting no change", "least_change_taken_as_resolved": "27%"}, "mean bond length": {"bar": "missed, with an error in a change of 2.7% among films, against a bar of 2% and 22% for predicting no change", "least_change_taken_as_resolved": "4%"}, "mean coordination number": {"bar": "missed, with an error in a change of 13% (15% among films), against a bar of 10% and 69% for predicting no change", "least_change_taken_as_resolved": "17%"}}, "failed": {"refractive index": "an error in a change of 76%, against a bar of 3.5% and 18% for predicting no change"}}, "atoms_in_the_cell": {"H": 22, "Si": 94}, "density_g_per_cm3": 2.066, "youngs_modulus_gpa": 87.431, "mean_coordination": 4.021, "mean_bond_length_angstrom": 2.36, "formation_energy_ev_per_atom": 0.244, "pressure_gpa": -0.013, "bulk_modulus_gpa": 51.933, "shear_modulus_gpa": 35.85, "failures": [], "structure_from_the_learned_potential": {"cubic_cell_side_angstrom": 12.886, "positions_angstrom": {"H": [[3.849, 4.096, 8.995], [8.031, 9.323, 4.712], [12.012, 11.02, 7.731], [12.287, 5.693, 11.106], [1.298, 1.249, 1.905], [7.668, 0.207, 4.18], [11.152, 11.42, 9.815], [5.862, 4.16, 3.048], [6.337, 11.818, 2.965], [2.95, 1.503, 12.422], [4.743, 11.978, 5.006], [10.08, 11.533, 8.435], [1.66, 11.919, 10.933], [1.637, 12.409, 0.539], [1.427, 4.775, 11.961], [8.239, 11.157, 3.451], [10.826, 1.234, 8.179], [2.699, 0.215, 4.644], [6.654, 10.014, 1.509], [12.363, 4.806, 8.658], [12.582, 12.773, 12.885], [1.667, 3.116, 7.687]], "Si": [[8.41, 6.871, 6.604], [8.983, 2.113, 1.168], [11.173, 0.324, 0.217], [11.472, 7.319, 0.99], [6.67, 9.681, 12.15], [0.177, 10.808, 6.701], [5.074, 1.412, 9.951], [9.313, 6.985, 11.079], [5.209, 3.632, 9.423], [3.431, 3.991, 5.178], [6.049, 1.02, 6.68], [8.633, 3.257, 6.857], [6.457, 7.02, 3.206], [1.726, 6.468, 8.847], [6.606, 9.025, 4.4], [11.532, 7.784, 4.236], [4.07, 0.649, 11.916], [4.838, 8.37, 12.877], [9.243, 5.165, 8.025], [0.235, 4.208, 2.036], [10.23, 0.499, 2.333], [12.849, 8.543, 5.98], [1.449, 2.369, 2.881], [9.769, 6.28, 4.601], [7.02, 2.675, 0.1], [1.616, 11.116, 1.265], [8.434, 4.933, 10.242], [12.82, 5.746, 3.847], [3.126, 11.613, 10.946], [0.968, 7.342, 1.174], [9.642, 11.576, 3.632], [9.508, 8.785, 7.464], [7.34, 12.35, 7.962], [8.527, 2.607, 11.131], [3.401, 7.829, 9.681], [6.812, 1.396, 4.448], [6.062, 6.871, 7.099], [5.135, 1.306, 2.808], [3.664, 11.579, 8.684], [1.728, 5.229, 0.463], [3.681, 3.176, 2.938], [5.447, 4.823, 6.045], [0.321, 10.848, 3.231], [11.551, 6.891, 11.6], [11.069, 9.79, 3.084], [3.979, 4.938, 1.271], [1.843, 7.209, 6.596], [10.33, 2.539, 3.468], [10.602, 10.359, 10.697], [4.262, 6.558, 11.507], [3.173, 9.321, 11.551], [2.385, 7.469, 3.057], [11.475, 4.982, 5.569], [5.782, 10.603, 8.224], [2.064, 5.86, 4.74], [10.368, 12.419, 5.628], [6.161, 4.838, 0.232], [9.753, 11.402, 12.598], [2.186, 9.543, 4.048], [2.421, 2.352, 6.65], [11.497, 5.662, 7.8], [3.094, 9.094, 6.162], [3.892, 12.565, 3.921], [8.302, 3.231, 4.516], [1.21, 9.271, 12.767], [0.789, 1.627, 5.052], [6.163, 5.246, 10.75], [6.68, 4.878, 4.081], [12.717, 12.346, 5.012], [10.817, 3.841, 1.524], [8.358, 8.206, 0.012], [7.681, 6.422, 1.319], [10.195, 9.366, 0.975], [10.628, 2.477, 12.329], [10.231, 1.556, 6.844], [12.464, 8.998, 11.139], [5.864, 10.438, 2.704], [5.866, 0.687, 0.558], [6.387, 3.2, 7.439], [11.672, 7.99, 7.856], [9.025, 8.86, 9.699], [5.404, 9.028, 6.412], [3.53, 10.746, 2.574], [3.995, 0.843, 7.796], [7.389, 12.017, 12.251], [7.342, 0.546, 10.175], [4.43, 7.148, 2.031], [9.304, 11.152, 7.244], [2.02, 10.187, 7.894], [11.655, 2.71, 5.425], [0.675, 8.579, 9.131], [6.738, 9.252, 9.884], [5.692, 7.238, 9.433], [9.85, 5.906, 2.133]]}}, "structure_relaxed_by_dft": {"cubic_cell_side_angstrom": 12.886, "positions_angstrom": {"H": [[3.868, 4.087, 8.948], [8.051, 9.285, 4.694], [11.966, 10.956, 7.72], [12.277, 5.705, 11.039], [1.291, 1.212, 1.931], [7.688, 0.218, 4.201], [11.222, 11.44, 9.786], [5.906, 4.134, 3.022], [6.325, 11.84, 3.01], [2.998, 1.592, 12.439], [4.746, 11.961, 5.054], [10.053, 11.54, 8.456], [1.657, 11.989, 10.935], [1.671, 12.377, 0.509], [1.432, 4.657, 11.96], [8.209, 11.138, 3.368], [10.887, 1.227, 8.12], [2.711, 0.215, 4.645], [6.673, 10.053, 1.529], [12.403, 4.801, 8.635], [12.607, 12.801, 0.077], [1.659, 3.116, 7.715]], "Si": [[8.391, 6.873, 6.622], [9.051, 2.035, 1.111], [11.184, 0.335, 0.244], [11.494, 7.299, 0.952], [6.647, 9.67, 12.17], [0.145, 10.784, 6.687], [5.067, 1.419, 9.941], [9.318, 7.023, 11.078], [5.215, 3.638, 9.429], [3.431, 3.983, 5.19], [6.045, 1.034, 6.682], [8.645, 3.273, 6.879], [6.413, 7.018, 3.21], [1.779, 6.448, 8.905], [6.607, 9.027, 4.405], [11.529, 7.758, 4.223], [4.083, 0.692, 11.929], [4.827, 8.343, 12.851], [9.251, 5.188, 8.049], [0.228, 4.176, 2.06], [10.235, 0.462, 2.364], [12.857, 8.521, 5.952], [1.442, 2.342, 2.903], [9.741, 6.257, 4.616], [7.054, 2.703, 0.146], [1.633, 11.105, 1.275], [8.391, 4.99, 10.258], [12.817, 5.709, 3.885], [3.125, 11.656, 10.965], [0.979, 7.295, 1.154], [9.606, 11.537, 3.642], [9.512, 8.785, 7.458], [7.341, 12.358, 7.944], [8.499, 2.624, 11.132], [3.43, 8.002, 9.572], [6.811, 1.4, 4.458], [6.05, 6.877, 7.125], [5.135, 1.294, 2.816], [3.642, 11.585, 8.686], [1.721, 5.177, 0.441], [3.678, 3.17, 2.955], [5.446, 4.824, 6.059], [0.303, 10.846, 3.227], [11.566, 6.905, 11.56], [11.057, 9.78, 3.072], [3.953, 4.918, 1.286], [1.857, 7.207, 6.633], [10.299, 2.533, 3.458], [10.639, 10.384, 10.658], [4.192, 6.608, 11.37], [3.192, 9.363, 11.536], [2.359, 7.449, 3.065], [11.439, 4.973, 5.595], [5.77, 10.624, 8.235], [2.061, 5.857, 4.769], [10.325, 12.416, 5.618], [6.15, 4.843, 0.264], [9.769, 11.401, 12.578], [2.145, 9.53, 4.062], [2.416, 2.358, 6.67], [11.506, 5.666, 7.821], [3.091, 9.092, 6.164], [3.907, 12.539, 3.95], [8.296, 3.252, 4.539], [1.244, 9.25, 12.777], [0.79, 1.608, 5.074], [6.12, 5.25, 10.8], [6.663, 4.883, 4.085], [12.682, 12.342, 5.01], [10.821, 3.835, 1.489], [8.354, 8.208, 0.023], [7.661, 6.439, 1.331], [10.219, 9.355, 0.946], [10.665, 2.477, 12.259], [10.219, 1.553, 6.818], [12.497, 9.018, 11.129], [5.862, 10.455, 2.718], [5.895, 0.705, 0.571], [6.401, 3.208, 7.456], [11.684, 7.991, 7.839], [9.029, 8.889, 9.689], [5.402, 9.037, 6.422], [3.525, 10.713, 2.604], [3.995, 0.836, 7.787], [7.396, 12.004, 12.259], [7.325, 0.537, 10.169], [4.392, 7.142, 2.02], [9.298, 11.146, 7.246], [1.998, 10.189, 7.896], [11.654, 2.712, 5.394], [0.686, 8.551, 9.13], [6.753, 9.302, 9.893], [5.676, 7.308, 9.448], [9.842, 5.908, 2.123]]}}, "run_times": ["melt and quenches on learned NEPs in LAMMPS, and an anneal on PET-MAD-S 1.6, 6 runs (115 to 116 atoms): 2,136 to 4,852 s each on 4 vCPUs (AMD EPYC, Intel Xeon).", "r²SCAN+rVV10 relaxation in VASP, 6 runs (115 to 116 atoms): 225 to 1,155 s each on 16 vCPUs (AMD EPYC, Intel Xeon).", "r²SCAN response to a field in VASP, with no result: 8,788 s on 16 vCPUs (AMD EPYC).", "r²SCAN+rVV10 elastic constants in VASP, 6 runs (115 to 116 atoms): 396 to 1,229 s each on 16 vCPUs (AMD EPYC, Intel Xeon).", "HSE06 levels in VASP, 4 runs (115 to 116 atoms): 62 to 113 s each on 16 vCPUs (AMD EPYC, Intel Xeon).", "r²SCAN optical spectrum in VASP, 4 runs (115 to 116 atoms): 202 to 473 s each on 16 vCPUs (AMD EPYC, Intel Xeon).", "r²SCAN response to a field in VASP, 3 runs (115 to 116 atoms): 523 to 1,425 s each on 16 vCPUs (AMD EPYC, Intel Xeon).", "r²SCAN+rVV10 force constants in VASP, 3 runs (115 to 116 atoms): 369 to 799 s each on 16 vCPUs (AMD EPYC, Intel Xeon)."]}